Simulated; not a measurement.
{"formula": "La2O2S", "space_group": "P-3m1", "property": "the band gap in LAK, TASK, mTASK or HLE17, semilocal stand-ins for a hybrid", "method": {"name": "a meta-GGA made for gaps, starting from the crystal as relaxed in r²SCAN", "program": "VASP 6.6.1", "settings": {"functional": "mTASK"}, "run_in": "mTASK", "in_general": "Each meta-GGA is self-consistent on the ground state's structure and magnetic order, without spin–orbit coupling. In our tests against measured gaps, mean errors for s–p semiconductors and wide-gap insulators were: TASK +0.1 and −0.5 eV, mTASK +0.4 and +0.5, LAK −0.2 and −2.4, HLE17 −0.3 and −1.7, and r²SCAN −0.6 and −2.5. All were low for oxides with empty d shells, and TASK averaged −0.7 in oxides and fluorides. VASP gives the levels, and our own scripts find the band edges. Any check in GPAW calls Libxc through a wrapper of our own for LAK and HLE17, and makes some of its PAW files afresh."}, "structure": {"cell": {"a": 4.059, "c": 6.963}, "sites": [["La", "2d", "1/3", "2/3", 0.2807], ["O", "2d", "1/3", "2/3", 0.6277], ["S", "1a", 0, 0, 0]], "relaxed_in": "r²SCAN", "starting_structure": "a measured one from the Crystallography Open Database"}, "values": {"band_gap_in_mTASK_in_eV": 4.77, "excess_of_the_least_direct_gap_over_the_band_gap_in_mTASK_in_eV": 0.26}, "notes_on_the_results": {"notes": ["Band gap in mTASK, by VASP, on the structure that r²SCAN gave: 4.77 eV, indirect, from A to M. The least direct gap is 5.03 eV, at A.", "Band gap in r²SCAN itself, by our DFT code in the ground state: 3.38 eV, indirect, from A to K."]}, "run_times": {"this_calculation": ["VASP, mTASK ground state and band-edge search (5 atoms, 144 k-points): 2.4 min on 16 vCPUs (AMD EPYC)."]}}